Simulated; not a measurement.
{"formula": "NbCoRuZn", "space_group": "F-43m", "property": "surface energy and work function", "of": {"face": "(1 1 1)", "terminations": ["Zn, with Ru at 0.87 Å beneath it as cut", "Co, with Nb at 0.87 Å beneath it as cut"]}, "method": {"name": "r²SCAN on a slab", "program": "dft", "known_error": "In our r²SCAN tests on four faces of Fe and Ni, work functions were 0.25 to 1.0 eV too low, and Fe's mean surface energy matched measurement; other magnets' are untested."}, "notes": ["The slab was started in the crystal's magnetic order, and no other was tried at the face.", "The surface stress is rough: in our test on one face of a metal, it went from 0.8 to 1.9 N/m with the mesh and the thickness.", "The moments are sizes, for each element's outermost atoms, however deep those lie. Each is within a sphere whose radius is about 0.4 of its atom's shortest bond, so a change in that bond at the face changes the value by that alone.", "The cut breaks 19.0 Co–Ru (3.01 to 3.02 Å), 19.0 Co–Zn (2.61 Å), 19.0 Nb–Zn (3.01 to 3.02 Å), 6.3 Nb–Co (2.61 Å), 6.3 Nb–Ru (2.61 Å) and 6.3 Ru–Zn (2.61 Å) bonds per nm², for the two new faces together.", "The slab's two sides differ, so its energy and stress are their means, and any pair of numbers is in the order of the terminations.", "The slab is bare and stoichiometric. A learned potential (PET-OMat) chose its cut and starting positions, from which r²SCAN relaxed it, with its middle held. A reconstruction may have been missed, and no other thickness was tried.", "The remaining notes are on the crystal's structure and ground state.", "r²SCAN puts the magnetic metals Cr, Fe and Co too low in energy beside many of their compounds, so one that has been made can seem unstable, most of all where that element is among its competing phases.", "r²SCAN can give a metal moments that are too large, or that the real one lacks, and can choose the wrong order."], "values": {"mean_surface_energy_J_per_m2": 2.65, "work_function_eV": [4.52, 4.16], "mean_tensile_surface_stress_averaged_over_directions_N_per_m": -0.4, "outer_atoms_move_out_from_slab_middle_A": [{"Zn": -0.09}, {"Co": -0.14}], "moment_within_spheres_of_topmost_atoms_μB": [{"Co": 1.44}, {"Co": 1.79}], "their_moment_within_spheres_in_the_crystal_μB": [{"Co": 0.95}, {"Co": 0.95}]}, "structure": {"cell": {"a": 6.033}, "sites": [["Nb", "4a", 0, 0, 0], ["Co", "4c", 0.25, 0.25, 0.25], ["Ru", "4d", 0.75, 0.75, 0.75], ["Zn", "4b", 0.5, 0.5, 0.5]], "relaxed_in": "r²SCAN", "starting_structure": "a calculated one from the Open Quantum Materials Database", "slab": {"atoms": 24, "thickness_A": 10.4, "surface_cell": {"a": 4.27, "b": 7.38, "gamma": 90.0}}}, "ground_state": {"method": "r²SCAN", "program": "dft", "energy_above_hull_meV_per_atom": 25, "magnetic_order": "antiferromagnetic"}, "notes_on_the_results": {"notes": ["Another cut of this face gives 2.63 J/m², as the mean of its two sides."]}, "run_times": {"this_property": ["The learned potential PET-OMat, first guess at the structure, which DFT may not use (8 atoms): 9 s on 4 vCPUs (AMD EPYC).", "The learned potential PET-OMat, screening and relaxations of candidate slabs, 3 runs (at most 96 atoms): from 30 s (1 face) to 76 s (8 faces) on 16 vCPUs, summing to 2.3 min.", "r²SCAN relaxation in a fixed cell, 6 runs (spin-polarised, cell with vacuum): from 46 s (16 atoms, 81 k-points, 5 steps) to 5.2 min (24 atoms, 45 k-points, 7 steps) on 16 vCPUs, summing to 19 min.", "r²SCAN single point, 10 runs (spin-polarised): from 34 s (8 atoms, 1,859 k-points) to 4.6 min (32 atoms, 81 k-points, cell with vacuum) on 16 vCPUs, summing to 23 min.", "Together these used 12 vCPU-hours.", "These runs were for 6 cuts of its faces together."]}}